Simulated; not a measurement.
{"formula": "C6H20CuNiO16", "space_group": "P-1", "property": "band gap", "method": {"name": "HSE06, without phonons or spin–orbit coupling", "program": "dft", "known_error": "In our tests on 44 magnetic insulators of 3d metals, HSE06 missed the measured gap, mostly an edge of absorption, by 0.7 eV on average, and was usually too wide."}, "notes": ["The least direct gap is taken within one spin.", "Excitations within a partly filled d shell can absorb light far below this gap.", "Coordinates of k are in the reciprocal axes of the conventional cell.", "The remaining notes are on the crystal's structure and ground state.", "r²SCAN binds monovalent Cu in oxides too weakly against divalent Cu and the metal, by about 0.1 eV for each Cu atom in our test against measurement. So it makes Cu₂O unstable against CuO and Cu, though the real one is stable.", "r²SCAN+U+rVV10 can choose the wrong magnetic order, or give one to a crystal that really has none."], "caution": "The crystal's structure or ground state is in some doubt; see the notes after the results.", "values": {"band_gap_eV": 4.56, "gap_type": "between opposite spins", "valence_top_at": "zone-boundary point k = (0, 0.5, 0)", "conduction_bottom_at": "zone-boundary point k = (0.5, −0.5, 0)", "least_direct_gap_eV": 4.74, "least_direct_gap_at": "Γ", "sizes_of_the_largest_moments_within_atomic_spheres_μB": {"Ni": 1.75, "Cu": 0.78}}, "structure": {"cell": {"a": 5.135, "b": 7.437, "c": 10.06, "alpha": 107.08, "beta": 97.59, "gamma": 97.21}, "sites": [["Cu", "1a", 0, 0, 0], ["Ni", "1b", 0, 0, 0.5], ["H", "2i", 0.1618, 0.5456, 0.3153], ["H", "2i", 0.2268, 0.9804, 0.7352], ["H", "2i", 0.2539, 0.9628, 0.2848], ["H", "2i", 0.2657, 0.3422, 0.6785], ["H", "2i", 0.2832, 0.4841, 0.1564], ["H", "2i", 0.2782, 0.2851, 0.8838], ["H", "2i", 0.308, 0.8039, 0.6273], ["H", "2i", 0.3393, 0.3112, 0.5255], ["H", "2i", 0.403, 0.8534, 0.3753], ["H", "2i", 0.4828, 0.177, 0.9443], ["C", "2i", 0.1221, 0.6261, 0.8654], ["C", "2i", 0.1558, 0.4278, 0.2199], ["C", "2i", 0.2934, 0.2783, 0.2586], ["O", "2i", 0.1637, 0.8808, 0.6422], ["O", "2i", 0.1971, 0.789, 0.9592], ["O", "2i", 0.2317, 0.8923, 0.3527], ["O", "2i", 0.2524, 0.1065, 0.1764], ["O", "2i", 0.2711, 0.5034, 0.845], ["O", "2i", 0.2936, 0.2452, 0.5929], ["O", "2i", 0.3024, 0.1595, 0.8897], ["O", "2i", 0.457, 0.3319, 0.3722]], "relaxed_in": "r²SCAN+U+rVV10 (U = 2.4 eV on Ni)", "starting_structure": "a measured one from the Crystallography Open Database"}, "ground_state": {"method": "r²SCAN+U+rVV10", "program": "dft", "energy_above_hull_meV_per_atom": 46, "band_gap_eV": 1.76, "magnetic_order": "ferromagnetic", "kind_of_order_is_decided_in_this_method": false}, "notes_on_the_results": {"notes": ["The valence top is in the majority spin, and the conduction bottom in the other.", "The remaining notes are on the crystal's structure and ground state.", "The magnetic order is undecided, since the lowest states are too close to rank with confidence."]}, "run_times": {"this_property": ["HSE06 single point with band energies (44 atoms, 24 k-points, bands at 4 k-points, spin-polarised): 61 s on 16 vCPUs (AMD EPYC)."]}}